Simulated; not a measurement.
{"formula": "Ac5Nb2O12", "space_group": "C2/m", "property": "magnetic ground state among collinear orders", "method": {"name": "r²SCAN", "program": "dft", "known_error": "On insulators without a U in our tests, it told rightly whether a magnet has a net moment or is an antiferromagnet in 124 of 135, missed measured ordered moments by 0.4 μB on average, and gave an order to 9 of 22 that really have none."}, "notes": ["The moments are spins alone, and a site's is that within a sphere whose radius is about 0.4 of its atom's shortest bond.", "A label such as O1 counts that element's sites, in the structure's order.", "The values with spin–orbit coupling rest on a further run, with no atom moved and the spins started along c. All the others leave it out."], "caution": "Some of these results are doubtful; see the notes after them.", "values": {"magnetic_order": "antiferromagnetic", "kind_of_order_is_decided_in_this_method": true, "net_moment_μB_per_formula_unit": 0.0, "site_moments_μB": {"Nb": [0.21, -0.21], "O1": [0.03, -0.03]}, "with_spin_orbit": {"sizes_of_spin_moments_μB": {"Nb": 0.21}}, "without_it_on_the_same_k_points": {"sizes_of_spin_moments_μB": {"Nb": 0.21}}, "list_of_orders": [{"order": "the ground state's order (spins opposed in none of the Nb–Nb pairs at 3.36 Å, none at 6.67 Å and all at 8.13 Å)", "energy_meV_per_magnetic_atom": -1.1}, {"order": "spins opposed in none of the Nb–Nb pairs at 3.36 Å, all at 6.67 Å and all at 8.13 Å", "energy_meV_per_magnetic_atom": -1.1}, {"order": "parallel spins", "energy_meV_per_magnetic_atom": 0}, {"order": "spins opposed in none of the Nb–Nb pairs at 3.36 Å, all at 6.67 Å and none at 8.13 Å", "energy_meV_per_magnetic_atom": 0.1}]}, "structure": {"cell": {"a": 13.327, "b": 6.254, "c": 8.128, "beta": 107.38}, "sites": [["Ac", "2a", 0, 0, 0], ["Ac", "4i", 0.3087, 0, 0.6666], ["Ac", "4i", 0.3116, 0, 0.1431], ["Nb", "4h", 0, 0.231, 0.5], ["O", "4i", 0.0017, 0, 0.6795], ["O", "4i", 0.4985, 0, 0.6629], ["O", "8j", 0.1535, 0.259, 0.5748], ["O", "8j", 0.1565, 0.2497, 0.0807]], "relaxed_in": "r²SCAN", "starting_structure": "a calculated one from the Alexandria database"}, "ground_state": {"method": "r²SCAN", "program": "dft", "energy_above_hull_meV_per_atom": 8}, "notes_on_the_results": {"notes": ["By their coarse meshes of k-points, the list's energies can be several meV off.", "Spins are parallel out to 7.36 Å, and opposed in all of the Nb–Nb pairs at 8.13 Å and in all at 8.63 Å. The spins form alternating (001) layers, 7.8 Å apart.", "This is the lowest state found from 13 collinear starts. The list's distances and energies, per Nb, are from rougher runs with fewer k-points, on the structure relaxed from parallel spins. With the full k-points, and relaxed only where that promised a gain, this state lies 1.1 meV per Nb below parallel spins. Relaxing this order promised next to no gain, so its structure is the one to which the parallel start relaxed. The list leaves out further states, from +0.1 up.", "Where a spin is spread over several atoms, as here, the gap in r²SCAN was typically about half of HSE06's in our tests."]}}